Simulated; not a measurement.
{"formula": "ZrNb2B4", "space_group": "Immm", "property": "orbital make-up of the electronic states", "method": {"name": "r²SCAN, with Löwdin's projections of the states", "program": "our DFT code", "known_error": "In our tests on 61 crystals, our DFT code and VASP agreed within 0.05 eV on a centre and 1 point on a share nine times in ten, but another choice of orbitals often changes a share by 10 to 60% of itself, and typically moves a centre by 0.1 eV, or by 0.3 for an early metal's d and 0.7 for a metal's p."}, "notes": ["Our DFT code projects the states on free atoms' orbitals, made orthogonal by Löwdin's method, and our own script averages over energy, so counts and shares are approximate.", "A shell's centre is the mean energy of the middle 80% of its filled states, over all its element's atoms, and its marks are the means around their 10% and 90% points. Its count includes its share of the bonds, so a formally empty shell has one too.", "Energies are from the Fermi level, and states are counted down to −17 eV. A shell may have gaps between its marks, so its centre is a mean and needn't be a level. Weight in a distant band can pull a mark far out, and the centre too.", "Densities of states are of both spins, and are converged to about 5%, except beside narrow peaks and in dips. Those at the Fermi level are averaged over about 0.1 eV, so beside a steep edge they take in its tail.", "The rest of the states lies in shells that aren't named, such as most elements' outer s, or in no orbital, as between the atoms. Most metals' empty p shells aren't projected on, so their neighbours' counts and shares take in part of that weight."], "structure": {"cell": {"a": 3.174, "b": 3.385, "c": 14.23}, "sites": [["Zr", "2a", 0, 0, 0], ["Nb", "4j", 0.5, 0, 0.1862], ["B", "4i", 0, 0, 0.4343], ["B", "4j", 0.5, 0, 0.366]], "relaxed_in": "r²SCAN", "starting_structure": "a calculated one, made by putting other elements into a structure from the Materials Project or the Crystallography Open Database and relaxing it with the learned potential PET-OMat"}, "values": {"filled_shells": {"Zr 4d": {"electrons_per_atom": 3.0, "centre_eV": -3.8, "lower_mark_eV": -9.3, "upper_mark_eV": -1.2}, "Nb 4d": {"electrons_per_atom": 4.1, "centre_eV": -3.03, "lower_mark_eV": -6.9, "upper_mark_eV": -1.0}, "B 2p": {"electrons_per_atom": 2.5, "centre_eV": -4.49, "lower_mark_eV": -8.8, "upper_mark_eV": -2.2}}, "states_at_the_fermi_level_per_eV_per_atom": 0.15, "mean_states_per_eV_per_atom_in_ranges_from_the_fermi_level": {"−1.5 to 0 eV": 0.21, "−0.3 to 0 eV": 0.15, "0 to 0.3 eV": 0.18, "0 to 1.5 eV": 0.29}, "shares_at_the_fermi_level_percent": {"Nb 4d": 65, "B 2p": 18, "Zr 4d": 13, "the rest": 3}, "states_at_the_fermi_level_per_eV_per_atom_of_its_element": {"Zr 4d": 0.14, "Nb 4d": 0.33, "B 2p": 0.046}}, "ground_state": {"method": "r²SCAN", "program": "our DFT code", "energy_above_hull_meV_per_atom": 24, "magnetic_order": "none"}, "notes_on_the_results": {"notes": ["Within 1.5 eV of the Fermi level the density of states, per eV and atom and averaged over about 0.1 eV, is highest (0.40) at +0.90 eV. Within 1.5 eV of the Fermi level it is lowest (0.14) at −0.05 eV."]}, "run_times": {"this_property": ["Our DFT code, r²SCAN single point with density of states (7 atoms, 11×11×11 k-mesh, 21×21×21 k-mesh for the density of states): 20 s on 16 vCPUs (AMD EPYC)."]}}